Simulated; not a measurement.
{"formula": "K2PuSnBr8", "space_group": "P2/m", "property": "Bader charges", "method": {"name": "r²SCAN+U (U = 1 eV on Pu), with Bader's analysis of the density", "program": "our DFT code", "known_error": "In our tests on over 100 crystals, our DFT code's and VASP's mean charges of an element differed by 0.01 e in the median, and by about 0.3 e at most, in perchlorates, where our DFT code's match a calculation with all the electrons."}, "notes": ["Sites are numbered by element in the order of the structure's list, and are given only where an element's atoms differ by 0.05 e or more.", "A Bader charge is not an oxidation state: in a salt it's usually smaller, and in an alloy it also counts how the atoms share the space.", "Our own script averages the atoms' charges, and gives any maximum of the density on a bond between two like atoms of a non-metal or metalloid to those atoms.", "The values leave out spin–orbit coupling.", "The remaining notes are on the crystal's structure and ground state.", "r²SCAN+U can choose the wrong magnetic order, or give one to a crystal that really has none."], "caution": "The crystal's structure or ground state is in some doubt; see the notes after the results.", "structure": {"cell": {"a": 7.011, "b": 8.834, "c": 7.335, "beta": 92.62}, "sites": [["K", "2i", 0, 0.2536, 0], ["Pu", "1g", 0.5, 0, 0.5], ["Sn", "1h", 0.5, 0.5, 0.5], ["Br", "2m", 0.2757, 0, 0.1714], ["Br", "2n", 0.2922, 0.5, 0.18], ["Br", "4o", 0.2735, 0.2567, 0.6294]], "relaxed_in": "r²SCAN+U (U = 1 eV on Pu)", "starting_structure": "a calculated one from the Alexandria database"}, "values": {"mean_charges_e": {"K": 0.85, "Pu": 1.97, "Sn": 1.46, "Br": -0.64}, "charges_of_unlike_sites_e": {"Br1": -0.72, "Br2": -0.59, "Br3": -0.63}, "mean_basin_volumes_Å3": {"K": 22.6, "Pu": 22.1, "Sn": 19.3, "Br": 43.7}}, "ground_state": {"method": "r²SCAN+U", "program": "our DFT code", "energy_above_hull_meV_per_atom": 97, "magnetic_order": "antiferromagnetic", "kind_of_order_is_decided_in_this_method": false}, "notes_on_the_results": {"notes": ["The basins leave out 4% of the cell, where the density is under 0.001 electrons per bohr³.", "The remaining notes are on the crystal's structure and ground state.", "The ground state's moments on plutonium are the spins alone, without the orbital moments that spin–orbit coupling brings. The real moments on plutonium, and their order, may be quite different, or they may vanish.", "The magnetic order is undecided, since the lowest states are too close to rank with confidence."]}, "run_times": {"this_property": ["Our DFT code, r²SCAN+U single point with Bader charges (24 atoms, 108 k-points, spin-polarised): 4.8 min on 16 vCPUs (Intel Xeon)."]}}